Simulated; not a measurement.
{"series": "Ions by the loss of H from CH2X, in the gas", "what_changes": "the ligand X", "about": "These values are gathered from the members' own records, and the series may have further members that aren't given here. A pair of members is compared in the methods that have both. The methods disagree on it if two put it in opposite orders, each by more than any stated margin, and it's otherwise too close to tell if one is within that margin. Signs are counted likewise. A percentage is null where the mean size is within the margin. Agreement between methods doesn't show that they're right.", "quantities": [{"quantity": "the threshold at 0 K of dissociative attachment, with the electron on what is lost, in eV", "methods_and_checks": ["A threshold is the least energy that an electron has to bring for the parts at rest, with no barrier or resonance calculated, and a negative one means that the step gives out energy. Single points in PySCF, in a triple-zeta basis with diffuse functions (quadruple zeta for CCSD(T)), on ωB97X-D3(BJ) structures, with a shared spin–orbit shift and, unless the value is vertical, zero-point energy. A member may never have been made. Each ion has the lowest form that any start reached. Other isomers weren't searched for, and may lie lower. Thresholds of attachment aren't checked against measurements."], "members": [{"member": "e⁻ + CH3 → CH2 + H⁻ (X = H)", "ωB97M-V": 3.95, "PBE0-D3(BJ)": 4.04, "r²SCAN-D4": 3.94, "B2GP-PLYP-D3(BJ)": 4.16, "CCSD(T)": 3.98}, {"member": "e⁻ + CH2F → CHF + H⁻ (X = F)", "ωB97M-V": 3.22, "PBE0-D3(BJ)": 3.66, "r²SCAN-D4": 3.57, "B2GP-PLYP-D3(BJ)": 3.6, "CCSD(T)": 3.27}, {"member": "e⁻ + CH2Cl → CHCl + H⁻ (X = Cl)", "note": "The methods disagree on the spin of CHCl: the triplet is lower in PBE0-D3(BJ), by up to 0.04 eV. The relaxed CHCl is taken as the singlet in every method. In the reference determinant of CCSD(T), CHCl is a mixture of spins (⟨S²⟩ is 0.42, against 0.00 for a pure singlet), which makes CCSD(T) less sure.", "ωB97M-V": 3.53, "PBE0-D3(BJ)": 3.92, "r²SCAN-D4": 3.73, "B2GP-PLYP-D3(BJ)": 3.88, "CCSD(T)": 3.61}, {"member": "e⁻ + CH2Br → CHBr + H⁻ (X = Br)", "note": "The methods disagree on the spin of CHBr: the triplet is lower in PBE0-D3(BJ), by up to 0.05 eV. The relaxed CHBr is taken as the singlet in every method. In the reference determinant of CCSD(T), CHBr is a mixture of spins (⟨S²⟩ is 0.43, against 0.00 for a pure singlet), which makes CCSD(T) less sure.", "ωB97M-V": 3.58, "PBE0-D3(BJ)": 3.93, "r²SCAN-D4": 3.74, "B2GP-PLYP-D3(BJ)": 3.9, "CCSD(T)": 3.63}, {"member": "e⁻ + CH2I → CHI + H⁻ (X = I)", "note": "The methods disagree on the spin of CHI: the triplet is lower in PBE0-D3(BJ) and r²SCAN-D4, by up to 0.25 eV. The relaxed CHI is taken as the singlet in every method. In the reference determinant of CCSD(T), CHI is a mixture of spins (⟨S²⟩ is 0.48, against 0.00 for a pure singlet), which makes CCSD(T) less sure.", "ωB97M-V": 3.65, "PBE0-D3(BJ)": 3.97, "r²SCAN-D4": 3.95, "B2GP-PLYP-D3(BJ)": 3.94, "CCSD(T)": 3.67}], "agreement": {"margin": 0.05, "all methods": {"on_each_member's_sign": {"agree": 5, "disagree": 0}, "on_each_pair's_order": {"agree": 6, "disagree": 0, "too_close_to_tell": 4}}, "PBE0-D3(BJ) against ωB97M-V": {"on_each_member's_sign": {"agree": 5, "disagree": 0}, "on_each_pair's_order": {"agree": 7, "disagree": 0, "too_close_to_tell": 3}, "mean_difference": 0.318, "mean_absolute_difference_as_percent_of_the_mean_size": 8.9, "mean_absolute_difference_in_changes_between_members_as_percent_of_their_mean_size": 48.7}, "r²SCAN-D4 against ωB97M-V": {"on_each_member's_sign": {"agree": 5, "disagree": 0}, "on_each_pair's_order": {"agree": 8, "disagree": 0, "too_close_to_tell": 2}, "mean_difference": 0.2, "mean_absolute_difference_as_percent_of_the_mean_size": 5.7, "mean_absolute_difference_in_changes_between_members_as_percent_of_their_mean_size": 54.4}, "B2GP-PLYP-D3(BJ) against ωB97M-V": {"on_each_member's_sign": {"agree": 5, "disagree": 0}, "on_each_pair's_order": {"agree": 8, "disagree": 0, "too_close_to_tell": 2}, "mean_difference": 0.31, "mean_absolute_difference_as_percent_of_the_mean_size": 8.6, "mean_absolute_difference_in_changes_between_members_as_percent_of_their_mean_size": 25.3}, "CCSD(T) against ωB97M-V": {"on_each_member's_sign": {"agree": 5, "disagree": 0}, "on_each_pair's_order": {"agree": 8, "disagree": 0, "too_close_to_tell": 2}, "mean_difference": 0.046, "mean_absolute_difference_as_percent_of_the_mean_size": 1.3, "mean_absolute_difference_in_changes_between_members_as_percent_of_their_mean_size": 8.9}}}, {"quantity": "the threshold at 0 K of dissociative ionisation, in eV", "methods_and_checks": ["A threshold is the least energy that an electron has to bring for the parts at rest, with no barrier or resonance calculated, and a negative one means that the step gives out energy. Single points in PySCF, in a triple-zeta basis with diffuse functions (quadruple zeta for CCSD(T)), on ωB97X-D3(BJ) structures, with a shared spin–orbit shift and, unless the value is vertical, zero-point energy. A member may never have been made. Each ion has the lowest form that any start reached. Other isomers weren't searched for, and may lie lower. The check that follows covers only the members that are marked as within it. On 16 measured thresholds of dissociative ionisation (of halomethanes, three hydrides and three carbonyls), ωB97M-V is off by a mean of 0.25 eV (2.1%), which passes the limit of 3% that was set beforehand, as do its trends."], "members": [{"member": "e⁻ + CH3 → CH2⁺ + H + 2 e⁻ (X = H)", "ωB97M-V": 14.99, "PBE0-D3(BJ)": 15.1, "r²SCAN-D4": 15.22, "B2GP-PLYP-D3(BJ)": 14.92, "CCSD(T)": 15.04}, {"member": "e⁻ + CH2Cl → CHCl⁺ + H + 2 e⁻ (X = Cl)", "ωB97M-V": 13.44, "PBE0-D3(BJ)": 13.49, "r²SCAN-D4": 13.5, "B2GP-PLYP-D3(BJ)": 13.39, "CCSD(T)": 13.45}, {"member": "e⁻ + CH2Br → CHBr⁺ + H + 2 e⁻ (X = Br)", "ωB97M-V": 13.33, "PBE0-D3(BJ)": 13.35, "r²SCAN-D4": 13.35, "B2GP-PLYP-D3(BJ)": 13.24, "CCSD(T)": 13.29}, {"member": "e⁻ + CH2I → CHI⁺ + H + 2 e⁻ (X = I)", "ωB97M-V": 13.05, "PBE0-D3(BJ)": 13.02, "r²SCAN-D4": 13.02, "B2GP-PLYP-D3(BJ)": 12.9, "CCSD(T)": 12.91}], "agreement": {"margin": 0.05, "all methods": {"on_each_member's_sign": {"agree": 4, "disagree": 0}, "on_each_pair's_order": {"agree": 6, "disagree": 0}}, "PBE0-D3(BJ) against ωB97M-V": {"on_each_member's_sign": {"agree": 4, "disagree": 0}, "on_each_pair's_order": {"agree": 6, "disagree": 0}, "mean_difference": 0.0375, "mean_absolute_difference_as_percent_of_the_mean_size": 0.4, "mean_absolute_difference_in_changes_between_members_as_percent_of_their_mean_size": 7.6}, "r²SCAN-D4 against ωB97M-V": {"on_each_member's_sign": {"agree": 4, "disagree": 0}, "on_each_pair's_order": {"agree": 6, "disagree": 0}, "mean_difference": 0.07, "mean_absolute_difference_as_percent_of_the_mean_size": 0.6, "mean_absolute_difference_in_changes_between_members_as_percent_of_their_mean_size": 13.8}, "B2GP-PLYP-D3(BJ) against ωB97M-V": {"on_each_member's_sign": {"agree": 4, "disagree": 0}, "on_each_pair's_order": {"agree": 6, "disagree": 0}, "mean_difference": -0.09, "mean_absolute_difference_as_percent_of_the_mean_size": 0.7, "mean_absolute_difference_in_changes_between_members_as_percent_of_their_mean_size": 5.4}, "CCSD(T) against ωB97M-V": {"on_each_member's_sign": {"agree": 4, "disagree": 0}, "on_each_pair's_order": {"agree": 6, "disagree": 0}, "mean_difference": -0.03, "mean_absolute_difference_as_percent_of_the_mean_size": 0.4, "mean_absolute_difference_in_changes_between_members_as_percent_of_their_mean_size": 10.5}}}, {"quantity": "the threshold at 0 K of dissociative attachment, with the electron on what remains, in eV", "methods_and_checks": ["A threshold is the least energy that an electron has to bring for the parts at rest, with no barrier or resonance calculated, and a negative one means that the step gives out energy. Single points in PySCF, in a triple-zeta basis with diffuse functions (quadruple zeta for CCSD(T)), on ωB97X-D3(BJ) structures, with a shared spin–orbit shift and, unless the value is vertical, zero-point energy. A member may never have been made. Each ion has the lowest form that any start reached. Other isomers weren't searched for, and may lie lower. Thresholds of attachment aren't checked against measurements."], "members": [{"member": "e⁻ + CH3 → CH2⁻ + H (X = H)", "ωB97M-V": 4.06, "PBE0-D3(BJ)": 4.08, "r²SCAN-D4": 4.09, "B2GP-PLYP-D3(BJ)": 4.11, "CCSD(T)": 4.07}, {"member": "e⁻ + CH2Cl → CHCl⁻ + H (X = Cl)", "ωB97M-V": 3.13, "PBE0-D3(BJ)": 3.15, "r²SCAN-D4": 3.12, "B2GP-PLYP-D3(BJ)": 3.14, "CCSD(T)": 3.1}, {"member": "e⁻ + CH2Br → CHBr⁻ + H (X = Br)", "ωB97M-V": 2.92, "PBE0-D3(BJ)": 2.93, "r²SCAN-D4": 2.9, "B2GP-PLYP-D3(BJ)": 2.92, "CCSD(T)": 2.88}, {"member": "e⁻ + CH2I → CHI⁻ + H (X = I)", "ωB97M-V": 2.72, "PBE0-D3(BJ)": 2.71, "r²SCAN-D4": 2.69, "B2GP-PLYP-D3(BJ)": 2.73, "CCSD(T)": 2.68}], "agreement": {"margin": 0.05, "all methods": {"on_each_member's_sign": {"agree": 4, "disagree": 0}, "on_each_pair's_order": {"agree": 6, "disagree": 0}}, "PBE0-D3(BJ) against ωB97M-V": {"on_each_member's_sign": {"agree": 4, "disagree": 0}, "on_each_pair's_order": {"agree": 6, "disagree": 0}, "mean_difference": 0.01, "mean_absolute_difference_as_percent_of_the_mean_size": 0.5, "mean_absolute_difference_in_changes_between_members_as_percent_of_their_mean_size": 2.4}, "r²SCAN-D4 against ωB97M-V": {"on_each_member's_sign": {"agree": 4, "disagree": 0}, "on_each_pair's_order": {"agree": 6, "disagree": 0}, "mean_difference": -0.0075, "mean_absolute_difference_as_percent_of_the_mean_size": 0.7, "mean_absolute_difference_in_changes_between_members_as_percent_of_their_mean_size": 4.5}, "B2GP-PLYP-D3(BJ) against ωB97M-V": {"on_each_member's_sign": {"agree": 4, "disagree": 0}, "on_each_pair's_order": {"agree": 6, "disagree": 0}, "mean_difference": 0.0175, "mean_absolute_difference_as_percent_of_the_mean_size": 0.5, "mean_absolute_difference_in_changes_between_members_as_percent_of_their_mean_size": 3.5}, "CCSD(T) against ωB97M-V": {"on_each_member's_sign": {"agree": 4, "disagree": 0}, "on_each_pair's_order": {"agree": 6, "disagree": 0}, "mean_difference": -0.025, "mean_absolute_difference_as_percent_of_the_mean_size": 0.9, "mean_absolute_difference_in_changes_between_members_as_percent_of_their_mean_size": 3.8}}}]}